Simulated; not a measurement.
{"formula": "Ba5AgAu", "space_group": "P2_1/m", "property": "magnetic ground state among collinear orders", "method": {"name": "r²SCAN", "program": "dft", "known_error": "On metals with no moment on V to Ni or in an f shell in our tests, it told rightly whether a magnet has a net moment or is an antiferromagnet in 4 of 7, gave moments to 7 of 18 that have no magnetic order, and made weak magnets' moments several times too large. Its competing phases and elements may have used any of our builds. Put on one zero, their energies agreed within 0.13 meV per atom in nine of ten, but about one magnetic run in fifty ended in another state."}, "notes": ["The moments are spins alone, and a site's is that within a sphere whose radius is about 0.4 of its atom's shortest bond.", "A label such as Ba5 counts that element's sites, in the structure's order.", "The values with spin–orbit coupling rest on a further run, with no atom moved and the spins started along c. All the others leave it out.", "r²SCAN can give a metal moments that are too large, or that the real one lacks, and can choose the wrong order."], "caution": "Some of these results are doubtful; see the notes after them.", "values": {"magnetic_order": "ferromagnetic", "kind_of_order_is_decided_in_this_method": false, "net_moment_μB_per_formula_unit": 0.35, "magnetisation_T": 0.012, "site_moments_μB": {"Ba5": 0.04}, "spin_polarisation_at_fermi_level_percent": -3, "with_spin_orbit": {"net_spin_moment_μB_per_formula_unit": 0.35}, "without_it_on_the_same_k_points": {"net_spin_moment_μB_per_formula_unit": 0.36}, "list_of_orders": [{"order": "parallel spins", "energy_meV_per_magnetic_atom": 0}, {"order": "no moments", "energy_meV_per_magnetic_atom": 59}]}, "structure": {"cell": {"a": 9.465, "b": 4.77, "c": 15.046, "beta": 93.35}, "sites": [["Ba", "2e", 0.061, 0.25, 0.1743], ["Ba", "2e", 0.3558, 0.25, 0.7759], ["Ba", "2e", 0.3629, 0.25, 0.3775], ["Ba", "2e", 0.6832, 0.25, 0.9856], ["Ba", "2e", 0.8601, 0.25, 0.4245], ["Ag", "2e", 0.9177, 0.25, 0.6554], ["Au", "2e", 0.4269, 0.25, 0.1489]], "relaxed_in": "r²SCAN", "starting_structure": "a calculated one from the Alexandria database"}, "ground_state": {"method": "r²SCAN", "program": "dft", "energy_above_hull_meV_per_atom": 32}, "notes_on_the_results": {"notes": ["By their coarse meshes of k-points, the list's energies can be several meV off.", "The polarisation is averaged over about 0.1 eV, and is negative since it favours the minority spin.", "The magnetic order is undecided, since no order with opposed spins was tried. The values are for parallel spins.", "This is the lowest state found from two collinear starts. The list's distances and energies, per magnetic atom, are from rougher runs with fewer k-points, on the structure relaxed from parallel spins. With the two compared states relaxed and with the full k-points, the best other state lies 50 meV per magnetic atom higher. Most of the moment lies outside the spheres of the atoms that count as magnetic, so these energies aren't couplings between those atoms' spins. The atoms that count as magnetic here are 1/5 of the Ba."]}}